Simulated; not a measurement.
{"formula": "SrV(PO4)2", "space_group": "C2/m", "property": "band gap", "method": {"name": "HSE06, without phonons or spin–orbit coupling", "program": "dft", "known_error": "In our tests on seven magnetic oxides of Ti or V, HSE06's gap was 0.9 to 2.2 eV wider than the measured one."}, "notes": ["Whether the gap is direct is judged in the zone of the magnetic cell, which is twice as large as the crystal's primitive cell and folds its bands.", "Excitations within a partly filled d shell can absorb light far below this gap.", "The remaining notes are on the crystal's structure and ground state.", "r²SCAN+U can choose the wrong magnetic order, or give one to a crystal that really has none.", "A U can give moments to a compound with one d electron that really has none, as it does the metal SrVO₃, and VO₂, whose ions really pair."], "structure": {"cell": {"a": 7.96, "b": 5.2, "c": 7.368, "beta": 94.61}, "sites": [["Sr", "2a", 0, 0, 0], ["V", "2c", 0, 0, 0.5], ["P", "4i", 0.3688, 0, 0.7158], ["O", "4i", 0.2277, 0, 0.5579], ["O", "4i", 0.3055, 0, 0.903], ["O", "8j", 0.0242, 0.2558, 0.3071]], "relaxed_in": "r²SCAN+U (U = 1 eV on V)", "starting_structure": "a calculated one from the Open Quantum Materials Database"}, "values": {"band_gap_eV": 3.14, "gap_type": "indirect", "least_direct_gap_eV": 3.19, "sizes_of_the_largest_moments_within_atomic_spheres_μB": {"V": 0.79}}, "ground_state": {"method": "r²SCAN+U", "program": "dft", "energy_above_hull_meV_per_atom": 0, "band_gap_eV": 1.53, "magnetic_order": "antiferromagnetic"}, "run_times": {"this_property": ["HSE06 single point (24 atoms, 32 k-points, spin-polarised): 45 s on 16 vCPUs (AMD EPYC)."]}}